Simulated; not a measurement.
{"formula": "Gd2ReC2", "space_group": "Pnma", "property": "orbital make-up of the electronic states", "method": {"name": "r²SCAN, with Löwdin's projections of the states", "program": "our DFT code", "known_error": "In our tests on 61 crystals, our DFT code and VASP agreed within 0.05 eV on a centre and 1 point on a share nine times in ten, but another choice of orbitals often changes a share by 10 to 60% of itself, and typically moves a centre by 0.1 eV, or by 0.3 for an early metal's d and 0.7 for a metal's p."}, "notes": ["Our DFT code projects the states on free atoms' orbitals, made orthogonal by Löwdin's method, and our own script averages over energy, so counts and shares are approximate.", "A shell's centre is the mean energy of the middle 80% of its filled states, over all its element's atoms, and its marks are the means around their 10% and 90% points. Its count includes its share of the bonds, so a formally empty shell has one too.", "r²SCAN puts Gd's filled 4f states about 3 eV too high, and its empty ones too low.", "Energies are from the Fermi level, and states are counted down to −12 eV, or −17 for Gd 5d and C 2p. A shell may have gaps between its marks, so its centre is a mean and needn't be a level. Weight in a distant band can pull a mark far out, and the centre too.", "Densities of states are of both spins, and are converged to about 5%, except beside narrow peaks and in dips. Those at the Fermi level are averaged over about 0.1 eV, so beside a steep edge they take in its tail.", "The rest of the states lies in shells that aren't named, such as most elements' outer s, or in no orbital, as between the atoms. Most metals' empty p shells aren't projected on, so their neighbours' counts and shares take in part of that weight.", "The d shell of Gd is wide enough to take in part of the neighbours' states, so its weight in the filled states and at the Fermi level can be too high.", "These states are calculated without spin–orbit coupling, which would split Gd 4f and Re 5d.", "The remaining notes are on the crystal's structure and ground state.", "r²SCAN can choose the wrong magnetic order in a metal."], "structure": {"cell": {"a": 6.6, "b": 5.206, "c": 9.922}, "sites": [["Gd", "4c", 0.0299, 0.25, 0.2142], ["Gd", "4c", 0.184, 0.25, 0.5524], ["Re", "4c", 0.2252, 0.25, 0.8628], ["C", "4c", 0.3186, 0.25, 0.0446], ["C", "4c", 0.4585, 0.25, 0.7411]], "relaxed_in": "r²SCAN", "starting_structure": "a calculated one from the Materials Project"}, "values": {"filled_shells": {"Gd 5d": {"electrons_per_atom": 2.0, "centre_eV": null, "lower_mark_eV": null, "upper_mark_eV": -0.6}, "Gd 4f": {"electrons_per_atom": 7.0, "centre_eV": -4.85, "lower_mark_eV": -5.0, "upper_mark_eV": -4.6}, "Re 5d": {"electrons_per_atom": 5.7, "centre_eV": -3.25, "lower_mark_eV": null, "upper_mark_eV": -1.0}, "C 2p": {"electrons_per_atom": 3.2, "centre_eV": -3.36, "lower_mark_eV": -5.3, "upper_mark_eV": -1.5}}, "states_at_the_fermi_level_per_eV_per_atom": 0.19, "mean_states_per_eV_per_atom_in_ranges_from_the_fermi_level": {"−1.5 to 0 eV": 0.4, "−0.3 to 0 eV": 0.27, "0 to 0.3 eV": 0.16, "0 to 1.5 eV": 0.46}, "shares_at_the_fermi_level_percent": {"Gd 5d": 40, "Re 5d": 29, "C 2p": 16, "Gd 4f": 4, "the rest": 11}, "states_at_the_fermi_level_per_eV_per_atom_of_its_element": {"Gd 5d": 0.19, "Gd 4f": 0.018, "Re 5d": 0.27, "C 2p": 0.077}}, "ground_state": {"method": "r²SCAN", "program": "our DFT code", "energy_above_hull_meV_per_atom": 0, "magnetic_order": "antiferromagnetic"}, "notes_on_the_results": {"notes": ["Part of Gd 5d lies far down, among the s bands, which pull its lower mark down to −8.6 eV, and can pull its centre too, which comes out at −2.77 eV, so neither is given as a value.", "Part of Re 5d lies far down, among the s bands, which pull its lower mark down to −7.2 eV, so that isn't given as a value.", "Within 1.5 eV of the Fermi level the density of states, per eV and atom and averaged over about 0.1 eV, is highest (0.77) at +1.30 eV. Within 1.5 eV of the Fermi level it is lowest (0.16) at +0.15 eV."]}, "run_times": {"this_property": ["Our DFT code, r²SCAN single point with density of states (20 atoms, 168 k-points, 910-point k-mesh for the density of states, spin-polarised): 8.1 min on 16 vCPUs (Intel Xeon)."]}}